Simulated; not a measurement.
{"formula": "Ce2W2N5H", "space_group": "Amm2", "property": "relaxed structure and formation energy", "method": {"name": "r²SCAN", "program": "dft", "known_error": "On compounds other than oxides and halides in our tests, it missed measured formation enthalpies by 0.06 eV per atom and volumes by 1.6% on average. Its competing phases and elements may have used any of our builds. Put on one zero, their energies agreed within 0.13 meV per atom in nine of ten, but about one magnetic run in fifty ended in another state."}, "notes": ["A learned potential took the relaxation's first steps, and DFT finished it. No distortion of lower symmetry was looked for, except any that an order of spins or orbitals brings, so the crystal may be unstable against one.", "The values with spin–orbit coupling rest on a further run, with no atom moved and the spins started along c. All the others leave it out.", "The hull is built from a list of measured and predicted phases of these elements, in the same method. Most of those were relaxed by a learned potential and then loosely by DFT, which in a few left the potential's cell as it was.", "In our tests the cohesive energies of 22 transition metals missed by 0.4 eV per atom on average, and a compound carries its elements' errors in proportion.", "The states at the Fermi level are averaged over about 0.1 eV.", "A label such as Ce1 counts that element's sites, in the structure's order.", "The formation energy is relative to fcc Ce, bcc W, N₂ molecules and H₂ molecules.", "Our list of phases has no other structure of this formula, so none was compared.", "r²SCAN leaves the 4f electron of trivalent Ce at the Fermi level, which can make an insulator a metal. A partly filled 4f shell has several states in r²SCAN, and a calculation can end in one that is up to 0.1 eV per atom above the lowest.", "r²SCAN can give a metal moments that are too large, or that the real one lacks, and can choose the wrong order.", "The moment on Ce is the spin alone, without the orbital moment, which opposes the spin and is usually larger."], "caution": "Some of these results are doubtful; see the notes after them.", "values": {"formation_energy_eV_per_atom": -1.096, "energy_above_hull_meV_per_atom": 0, "cohesive_energy_eV_per_atom": 6.11, "band_gap_eV": 0.0, "states_at_fermi_level_per_eV_per_atom": 0.62, "unenhanced_sommerfeld_coefficient_mJ_per_K2_per_mol_of_atoms": 1.45, "density_g_per_cm3": 9.89, "volume_Å3_per_atom": 12.07, "magnetic_order": "ferromagnetic", "kind_of_order_is_decided_in_this_method": false, "net_moment_μB_per_formula_unit": 1.69, "formation_energy_with_spin_orbit_eV_per_atom": -1.088, "band_gap_with_spin_orbit_eV": 0.0, "states_at_fermi_level_with_spin_orbit_per_eV_per_atom": 0.62, "dimensions_of_bonding": 3, "is_polar": true, "nearest_neighbours_Å": {"W–N": 1.92, "W–H": 1.98, "Ce–H": 2.48, "Ce–N": 2.56}, "neighbours": {"Ce1": "2 H at 2.48 Å, 10 N at 2.57 to 2.96 Å, 8 W (4 at 3.35 and 4 at 3.45 Å) and 3 Ce (2 at 3.79 and 1 at 3.86 Å) [distorted CeH₂N₁₀ cuboctahedron]", "Ce2": "10 N at 2.56 to 3.00 Å, 8 W (4 at 3.38 and 4 at 3.42 Å) and 3 Ce (2 at 3.79 and 1 at 3.86 Å)", "W": "5 N at 1.92 to 2.04 Å, 1 H at 1.98 Å and 8 Ce at 3.35 to 3.45 Å [WN₅H octahedron, uneven bonds, angles 81 to 100°]", "N1 and N3": "2 W at 1.92 to 2.04 Å (163° apart) and 4 Ce (2 at 2.56 to 2.57 and 2 at 2.96 to 3.00 Å)", "N2": "2 W at 2.01 Å (169° apart) and 4 Ce (1 at 2.66, 1 at 2.67 and 2 at 2.85 Å)", "H": "2 W at 1.98 Å (144° apart) and 2 Ce at 2.48 Å"}, "shortest_distances_of_other_pairs_Å": {"W–W": 3.77}, "lowest_mixture_of_other_formulas": [{"formula": "Ce3W2N6", "space_group": "I4/mmm", "share_of_atoms": 0.733, "formation_energy_eV_per_atom": -1.311, "structure_is_from": "Alexandria"}, {"formula": "WN2H2", "space_group": "R3m", "share_of_atoms": 0.25, "formation_energy_eV_per_atom": -0.54, "structure_is_from": "our own calculations"}, {"formula": "W", "share_of_atoms": 0.017}], "energy_above_that_mixture_meV_per_atom": 0}, "structure": {"cell": {"a": 3.994, "b": 7.571, "c": 7.984}, "sites": [["Ce", "2a", 0, 0, 0], ["Ce", "2a", 0, 0, 0.483], ["W", "4e", 0.5, 0.2491, 0.7385], ["N", "2b", 0.5, 0, 0.2023], ["N", "4d", 0, 0.2228, 0.7421], ["N", "4e", 0.5, 0.2111, 0.4917], ["H", "2b", 0.5, 0, 0.8149]], "relaxed_in": "r²SCAN", "before_relaxation": {"source": "a calculated one, made by putting other elements into a structure from the Materials Project or the Crystallography Open Database and relaxing it with the learned potential PET-OMat", "space_group": "Amm2", "cell": {"a": 3.999, "b": 7.437, "c": 8.039}, "sites": [["Ce", "2a", 0, 0, 0], ["Ce", "2a", 0, 0, 0.479], ["W", "4e", 0.5, 0.2407, 0.7349], ["N", "2b", 0.5, 0, 0.198], ["N", "4d", 0, 0.2147, 0.7373], ["N", "4e", 0.5, 0.2128, 0.4853], ["H", "2b", 0.5, 0, 0.8276]]}}, "notes_on_the_results": {"notes": ["Through its 10 N and 2 H, Ce1 shares faces with 5 Ce and 8 W, an edge with 1 Ce, and corners with 10 Ce. Through its 10 N, Ce2 shares faces with 5 Ce and 4 W, edges with 1 Ce and 4 W, and corners with 10 Ce. Through its 5 N and 1 H, W shares faces with 6 Ce, edges with 2 Ce, and corners with 6 W (W–H/N–W 144 to 169°).", "The magnetic order is undecided, since an order that lay near or below parallel spins in rougher runs has no final run on this structure.", "A distortion to a lower symmetry strains the crystal by up to 0.3% and shifts atoms by up to 0.08 Å, which is averaged out in the structure that is given. Before that averaging, half of Ce2 has 10 N at 2.54 to 2.98 Å and half has 10 N at 2.55 to 3.03 Å; half of Ce1 has 2 H at 2.45 Å and half has 2 H at 2.52 Å."]}, "run_times": {"relaxation_and_ground_state": ["r²SCAN single point, 6 runs (10 atoms, spin-polarised): from 1.8 min (72 k-points) to 6.0 min (384 k-points, light settings) on 4 vCPUs (Intel Xeon), summing to 21 min.", "r²SCAN single point, 19 runs (spin-polarised): from 32 s (20 atoms, 160 k-points, light settings) to 18 min (20 atoms, 512 k-points) on 16 vCPUs, summing to 66 min.", "r²SCAN single point, 2 runs (20 atoms, 512 k-points, spin-polarised): 20 to 24 min each on 32 vCPUs (Intel Xeon).", "r²SCAN relaxation, 11 runs (spin-polarised): from 77 s (10 atoms, 800 k-points, 5 steps) to 74 min (20 atoms, 512 k-points, 21 steps) on 16 vCPUs, summing to 4.4 h.", "r²SCAN relaxation, 2 runs (20 atoms, spin-polarised): 57 min (168 k-points, 23 steps) and 85 min (512 k-points, 14 steps) on 32 vCPUs (Intel Xeon).", "r²SCAN single point (10 atoms, 300 k-points, light settings): 26 s on 4 vCPUs (Intel Xeon).", "r²SCAN relaxation, with its SCF unconverged, 2 runs (20 atoms, spin-polarised): 4.9 min (168 k-points) and 23 min (512 k-points) on 16 vCPUs (Intel Xeon).", "r²SCAN single point, with its SCF unconverged, 2 runs (20 atoms, 512 k-points, spin-polarised): 5.8 to 6.5 min each on 16 vCPUs (AMD EPYC).", "r²SCAN single point with band energies (20 atoms, 512 k-points, bands at 263 k-points, spin-polarised): 22 min on 16 vCPUs (Intel Xeon).", "r²SCAN single point with density of states (20 atoms, 96 k-points, 768-point k-mesh for the density of states, spin-polarised): 2.1 min on 16 vCPUs (AMD EPYC).", "r²SCAN+SOC single point with density of states (20 atoms, 96 k-points, 768-point k-mesh for the density of states): 12 min on 16 vCPUs (AMD EPYC).", "Together these used 209 vCPU-hours."]}}